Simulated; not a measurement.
{"property": "XPS core-level shifts at a defect", "host": "wurtzite AlN", "formula": "AlN", "space_group": "P6_3mc", "defect": "Hf on a site of Al next to an interstitial N", "symbol": "Hf_Al–N_i(-2)", "charge": -2, "series": ["Core-level shifts of Hf in wurtzite AlN", "Core-level shifts of the host's atoms around a guest on a site of Al next to an interstitial N in wurtzite AlN"], "method": "Every value is calculated by DFT, and not measured, in the plane-wave PAW program VASP 6.6.1. The cell has 160 sites, on a lattice from r²SCAN in our DFT code, with one mean-value k-point, a cutoff of 410 eV and the PAW files Al_GW, Hf_sv_GW and N. The start is the lowest state of this charge in an earlier search of many sites, shapes and spins, in r²SCAN and HSE06. Its relaxation is in the meta-GGA r²SCAN, as a closed shell. That state's bonds, charges and core levels are used to choose at most three atoms, within 5.5 Å of the defect. On that structure, r²SCAN, the screened hybrid HSE06 and the GGA PBEsol give each one's binding energy as the difference of two total energies (ΔSCF), without and with a whole core hole. Its electron leaves the cell, the valence electrons relax, and the atoms and the other core electrons are held. The hole has no spin, and there is no spin–orbit coupling. Such an energy holds a constant of the PAW file, so only its shift is given, from a reference in the same supercell. Our own code aligns each cell with the perfect one by its far atoms' core levels, and takes out the potential of a charged defect's images, as Kumagai and Oba's point charges (Phys. Rev. B 89, 195205) in the crystal's calculated static permittivity. Bader charges are from critic2, with the smooth valence density summed in the whole density's basins, so they can differ from all-electron ones. The warm-ups start from neutral atoms' density, which in a charged cell draws a harmless warning from VASP's mixer (BRMIX).", "definitions": "A positive shift is to a higher binding energy. It's that between two peaks of one sample, with one Fermi level, in the limit of few defects. A defect that moves the Fermi level also moves all the peaks together, which isn't counted. A charged defect's own potential is counted, with no screening by free carriers or by a nearby defect of the other sign. The initial-state part is from the Kohn–Sham core level in the ground state, and the screening part is the rest, which is negative where the electrons screen the hole better than at the reference. The final state is the one that an SCF with a closed shell reached, and there are no satellites, widths or intensities. Few atoms lie beside a dilute defect, so a shift doesn't show that its peak could be seen. A small v is a vacancy.", "lab_check": "This method missed its lab check, whose mark was a mean miss of 25%. On 36 shifts of a host's atom with one or two known bonds changed, r²SCAN's mean miss was 0.63 eV, or 56% of the measured shifts' mean size (59% in HSE06 and 52% in PBEsol). Of the 34 that were measured at 0.3 eV or more, it gave 33 the right sign and 1 almost no shift, but it gave the smaller shift of Si–H in silicon the wrong sign. All are lines of O, C, Si, Ge or As, so no metal's line was checked, and none was measured at a lone defect in a bulk crystal. They are of the same bond at a surface, at an interface or in a film, where its strain, screening and charge differ. Our shift was too large in 13 of the 14 where our defect was charged (mostly O–H), and too small in 15 of the 22 where it was neutral. On 6 shifts between two forms of a guest, mostly in heavily doped or implanted samples, r²SCAN's mean miss was 2.55 eV (89%), with every sign right. Most of that miss is from two shifts in SiO₂ between forms of opposite charge, which it made about 2.5 times too large.", "known_error": "In our tests in r²SCAN, a cell about twice as large moved 35 shifts at 16 charged defects by a mean 0.02 eV (1.5% of their mean size) and at most 0.08, and 12 shifts at 6 neutral ones by a mean 0.04 eV (6%) and at most 0.15, at a deep defect in silicon. A cutoff of 600 eV with harder PAW files for the light elements moved 20 shifts by a mean 0.01 eV (0.7%). Like atoms' core levels in the perfect cells differ by up to 0.04 eV, and mostly by under 0.01, so a shift of under 0.1 eV means little. Searching 61 defects again, with three times the random moves, found a lower state at 7 of their 183 stable charges (4%).", "notes": ["In our tests on a few gas molecules, this PAW file for Hf, with its frozen core, made Hf 4f shifts from the HfO₂ molecule's line about 0.3 eV (19%) larger than all-electron ΔSCF's in PySCF.", "In our tests on a few gas molecules, the frozen core of this PAW file for Al put two Al 2p shifts a mean 0.15 eV (12%) off all-electron ΔSCF's in PySCF."], "lines": [{"line": "Hf 4f", "atom": "Hf1", "which": "the defect's own Hf", "neighbours_in_r²SCAN": "5 N at 2.07 to 2.12 Å", "Bader_charge_in_r²SCAN_e": 2.2, "against": "the line of Hf_Al(+1) in the same crystal", "shift_eV": {"r²SCAN": -2.36, "HSE06": -2.36, "PBEsol": -2.28}, "agreement_between_methods": "The three methods agree on the sign. They span 0.08 eV, or 3% of their mean size.", "parts_in_r²SCAN_eV": {"initial_state": -2.22, "screening": -0.14}, "alignment_and_images_included_in_r²SCAN_eV": -1.18, "reference_sites_in_r²SCAN": [{"neighbours": "5 N at 2.02 to 2.92 Å", "Bader_charge_e": 2.23}]}, {"line": "N 1s", "atom": "N2", "which": "part of the defect itself, on no site of N's own or sharing one", "neighbours_in_r²SCAN": "5 Al at 1.94 to 2.05 Å, 1 Hf at 2.12 Å and 3 N at 2.28 to 2.31 Å", "Bader_charge_in_r²SCAN_e": -2.25, "against": "the line of N in the perfect crystal", "shift_eV": {"r²SCAN": -3.12, "HSE06": -3.11, "PBEsol": -2.89}, "agreement_between_methods": "The three methods agree on the sign. They span 0.23 eV, or 8% of their mean size.", "parts_in_r²SCAN_eV": {"initial_state": -2.85, "screening": -0.27}, "alignment_and_images_included_in_r²SCAN_eV": -0.69, "reference_sites_in_r²SCAN": [{"neighbours": "4 Al at 1.89 to 1.90 Å", "Bader_charge_e": -2.4}]}, {"line": "Al 2p", "atom": "Al3", "which": "the Al whose bonds the defect changes most, or one of several such, which is on or near a site of its own, 1.9 Å from the nearest part of the defect", "neighbours_in_r²SCAN": "5 N at 1.94 to 2.02 Å", "Bader_charge_in_r²SCAN_e": 2.42, "against": "the line of Al in the perfect crystal", "shift_eV": {"r²SCAN": -1.28, "HSE06": -1.29, "PBEsol": -1.25}, "agreement_between_methods": "The three methods agree on the sign. They span 0.04 eV, or 3% of their mean size.", "parts_in_r²SCAN_eV": {"initial_state": -1.15, "screening": -0.13}, "alignment_and_images_included_in_r²SCAN_eV": -0.65, "reference_sites_in_r²SCAN": [{"neighbours": "4 N at 1.89 to 1.90 Å", "Bader_charge_e": 2.4}]}], "structure_in_r²SCAN": {"shape": "One Hf lies on a 4-fold site of Al, with 5 N at 2.07 to 2.12 Å. One N lies between the sites, with 5 Al at 1.94 to 2.05 Å, 1 Hf at 2.12 Å and 3 N at 2.28 to 2.31 Å. Those two atoms are 2.12 Å apart.", "largest_force_eV_per_Å": 0.02, "triplet_above_the_closed_shell_at_this_structure_and_k_point_eV": 3.49, "nearest_and_most_shifted_atoms": {"columns": "atom, x, y and z (Å from the defect's middle), Bader charge (e), and initial-state shift (eV; Al 2p, Hf 4f and N 1s) from its own site in the perfect crystal, or for one of the defect's own atoms from its reference", "rows": ["Hf1 0.762 -0.434 0.593 +2.20 -2.22", "N2 -0.762 0.434 -0.593 -2.25 -2.85", "Al3 -2.186 1.266 -1.616 +2.42 -1.15", "Al4 -0.786 -1.237 -1.652 +2.42 -1.06", "Al5 0.679 1.310 -1.658 +2.41 -1.04", "Al6 -2.193 -0.374 0.599 +2.42 -1.01", "Al7 -0.776 2.100 0.600 +2.42 -1.04", "N8 -0.819 -1.724 0.233 -2.16 -1.92", "N9 1.062 1.591 0.225 -2.16 -1.94", "N10 2.515 -1.450 0.067 -2.24 -0.69", "N11 0.824 -0.472 2.698 -2.24 -0.54", "N12 -2.575 1.500 0.288 -2.35 -2.37", "N13 0.895 -0.510 -2.365 -2.37 -1.08", "N14 -2.364 -0.496 -2.444 -2.39 -1.46", "N15 -0.755 2.304 -2.444 -2.39 -1.44", "Al16 2.427 -1.397 -1.825 +2.40 -0.87", "Al17 2.539 2.340 0.797 +2.39 -1.45", "Al18 -4.014 2.331 0.803 +2.39 -1.67"]}, "references": {"Hf_Al(+1)": "One Hf lies on a 4-fold site of Al, with 5 N at 2.02 to 2.92 Å."}, "primitive_cell_Å": ["3.1071 0.0000 0.0000", "-1.5536 2.6908 0.0000", "0.0000 0.0000 4.9789"], "supercell_matrix": [[-4, 0, 0], [1, -2, 2], [2, 5, 0]], "nearest_image_Å": 12.4}, "run_times": ["r²SCAN relaxation in VASP, with core levels and a triplet's single point, 2 runs (160 to 161 atoms): 354 to 933 s each on 16 vCPUs (AMD EPYC, Intel Xeon).", "r²SCAN relaxation of the perfect cell in VASP, with core levels (160 atoms): 205 s on 16 vCPUs (AMD EPYC).", "r²SCAN single point in VASP, and its Bader charges in critic2, 3 runs (160 to 161 atoms): 183 to 246 s each on 16 vCPUs (AMD EPYC).", "r²SCAN single points without a core hole and with each, in VASP, from a semilocal warm-up, 4 runs (160 to 161 atoms): 252 to 998 s each on 16 vCPUs (AMD EPYC).", "HSE06 single point without a core hole, in VASP, from a semilocal warm-up, 3 runs (160 to 161 atoms): 598 to 660 s each on 16 vCPUs (AMD EPYC, Intel Xeon).", "HSE06 single point with a core hole, in VASP, from a semilocal warm-up, 6 runs (160 to 161 atoms): 383 to 740 s each on 16 vCPUs (AMD EPYC, Intel Xeon).", "PBEsol single points without a core hole and with each, in VASP, from a semilocal warm-up, 4 runs (160 to 161 atoms): 89 to 336 s each on 16 vCPUs (AMD EPYC, Intel Xeon).", "PBEsol single point without a core hole, in VASP, from a semilocal warm-up (160 atoms): 59 s on 16 vCPUs (Intel Xeon)."]}